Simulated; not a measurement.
{"step": "CCHCH2O* + O* → CCHCHO* + OH*", "face": "Co(0001)", "about": "Part of a network of reactions for the thermal atomic layer deposition of Co on itself. The slab was cut from the crystal at rev-vdW-DF2's lattice (a = 2.478, c = 4.003 Å), and is 6.0 Å thick, with its lowest 50% of atoms held. It's a magnet in rev-vdW-DF2, with up to 1.7 μB on an atom, and the learned potentials that proposed its structures take no spin. In rev-vdW-DF2's tests of this slab with Cl, CO and an adatom, a finer k-mesh than the energies' moved an energy of adsorption by up to 0.02 eV (1.2%), a wider cell (where the site was the same) by 0.01 eV (0.7%), and more held layers by 0.02 eV (0.9%), where the percentages are of those energies' mean size. r²SCAN+rVV10 makes the clean slab a stronger magnet than rev-vdW-DF2 does (1.80 μB an atom against 1.67), and can stand apart on it: counted from CH₄ and H₂, it puts a C atom 0.67 eV higher, against at most 0.13 on the pure metals without spin.", "method": "Plane-wave PAW DFT in our DFT code. rev-vdW-DF2 made the structures and vibrations, from starts that learned potentials proposed, and r²SCAN+rVV10, optB88-vdW and RPBE are single points on those structures. optB88-vdW is close kin to rev-vdW-DF2, so their agreement shows little, and RPBE has no dispersion, so it binds large fragments too weakly. A star marks what is adsorbed. Each fragment is alone in its cell on a clean face, where a film that grows is crowded and rough. Energies are electronic, with no zero-point energy unless they say so. The slab is Co64, with its lowest 32 atoms held, in a cell of 0.85 nm² by 22.5 Å, with a dipole correction. Its k-mesh is 2×2 shifted for structures and 3×3 shifted for energies, which are extrapolated from a Gaussian smearing of 0.2 eV. Each energy had a search for lower electronic states. rev-vdW-DF2's also tested for a magnet, and the other methods have spin only where it found one. Wavenumbers are with the slab held still, so by the reduced mass the stretch of a bond to one of its atoms is too low, by up to about half where that atom is much the lighter. Reactants and products are each at their lowest found, and apart, from runs that aren't among those timed here. Atoms count as bonded within 1.22 times the sum of their covalent radii plus 0.1 Å, and hollows of different stacking aren't told apart.", "search": "The learned potential PET-MAD began 18 scans and 40 guesses with the bonds half made, and refined the lowest, which it also tried at 24 other places. Another learned potential climbed from 32 copies of the lowest tops. DFT tried 4 of the lowest paths, and a lower one may exist. Moves between sites and conformers are taken to be faster than the step. One calculator jumped between all these structures, which is the likely cause of any warning on its trajectory's energy.", "known_errors": ["Against 15 barriers of small molecules on Ru, Rh, Ir and NiAl, derived from measurements (three are those of functionals that match molecular beams, one of them RPBE), the mean absolute error was 0.41 eV (46% of the mean size) in rev-vdW-DF2, 0.50 (55%) in r²SCAN+rVV10, 0.35 (39%) in optB88-vdW and 0.16 (18%) in RPBE. On average rev-vdW-DF2 put the 7 from the gas 0.56 eV (77%) too low, the 5 splittings on the surface 0.29 eV (31%) too low and the 3 recombinations 0.28 eV (22%) too high. In rev-vdW-DF2, 29 differences between them of over 0.2 eV (0.87 on average) were 58% off, and 86% had the right sign. So rev-vdW-DF2 missed our pass mark (0.2 eV and 25%, with differences under 50% off and 85% right in sign). RPBE met it. Trends between faces are barely tested. No measured case had a halogen, a precursor or a large ligand, or was on Mo or a silicide.", "A random 162 steps were searched again on PET-MAD alone, about three times as hard and from another seed. In rev-vdW-DF2 its top was over 0.1 eV lower (about 14% of a typical barrier) in 24, and that much higher in 11. Only 10 of the lower ones were converged saddles that lead to the products, and those were at most 0.5 eV lower.", "As a test of the program alone, VASP made r²SCAN+rVV10 single points on the same structures for 1099 steps of smaller fragments without spin. Its barriers differed from our DFT code's by a mean 0.004 eV (0.6% of their mean size), and by at most 0.03."], "outcome": "The top is a saddle that was converged on DFT's forces, with a negative curvature along its mode. DFT relaxations from its two sides gave the structures before and after it. Those could stop at 0.05 eV/Å, so either may be a shelf and no true minimum.", "top_above_the_reactants_eV": {"rev-vdW-DF2": 1.11, "r²SCAN+rVV10": 1.11, "optB88-vdW": 1.15, "RPBE": 1.16, "range": "0.05 eV, 4% of their mean size (0.04 eV without RPBE)"}, "reaction_energy_eV": {"rev-vdW-DF2": 0.08, "r²SCAN+rVV10": 0.15, "optB88-vdW": 0.07, "RPBE": -0.08, "range": "0.23 eV, of values near zero (0.08 eV without RPBE)", "signs": "differ, but only by RPBE's"}, "rates": {"about": "By transition-state theory, at kT/h over the highest in free energy of the top and the two sides, with no tunnelling, diffusion or count of equivalent paths. Where two fragments meet, a constant is per site, and is to be multiplied by both coverages. The adsorbate's atoms vibrate harmonically on a rigid slab, with imaginary modes and those under 50 cm⁻¹ raised to that, which understates the entropy of what is loosely bound.", "°C": [200, 300, 400], "forward": {"rev-vdW-DF2_zero_point_change_to_the_top_eV": -0.16, "rev-vdW-DF2_prefactor_over_the_top_at_300_°C_per_s": "9.0e+12", "log10_rate_constant_per_s": {"rev-vdW-DF2": [2.8, 4.6, 5.9], "r²SCAN+rVV10": [2.9, 4.7, 6.0], "optB88-vdW": [2.4, 4.3, 5.6], "RPBE": [2.3, 4.2, 5.6], "range": [0.6, 0.5, 0.4], "range_without_RPBE": [0.5, 0.4, 0.4]}}, "backward": {"rev-vdW-DF2_zero_point_change_to_the_top_eV": -0.13, "rev-vdW-DF2_prefactor_over_the_top_at_300_°C_per_s": "1.3e+12", "log10_rate_constant_per_s": {"rev-vdW-DF2": [2.5, 4.2, 5.3], "r²SCAN+rVV10": [3.3, 4.8, 5.9], "optB88-vdW": [2.0, 3.7, 5.0], "RPBE": [0.3, 2.3, 3.8], "range": [3.0, 2.5, 2.1], "range_without_RPBE": [1.3, 1.1, 0.9]}}}, "in_rev-vdW-DF2": {"apart": {"CCHCH2O*": "C to 3 Co; C to 1 Co; O to 3 Co", "O*": "O to 3 Co", "CCHCHO*": "C to 3 Co; C to 1 Co; O to 1 Co", "OH*": "O to 3 Co"}, "along_the_path": {"before": {"eV_against_the_top_on_the_structures_mesh": -0.88, "parting_C4–H6_Å": 1.1, "forming_H6–O8_Å": 2.43, "bonded": "C to 3 Co; O to 3 Co (×2)"}, "top": {"eV_against_the_top_on_the_structures_mesh": 0.0, "parting_C4–H6_Å": 1.39, "forming_H6–O8_Å": 1.25, "bonded": "C to 3 Co; O to 3 Co (×2)"}, "after": {"eV_against_the_top_on_the_structures_mesh": -0.8, "parting_C4–H6_Å": 3.19, "forming_H6–O8_Å": 0.97, "bonded": "C to 3 Co; O to 2 Co; O to 3 Co"}}, "at_the_top": {"bonds_to_the_slab_Å": {"C1–Co(s)": [1.83, 1.92, 1.92], "O7–Co(s)": [1.98, 2.07, 2.14], "O8–Co(s)": [1.9, 1.97, 1.99]}, "own_bonds_Å": {"C1–C2": 1.4, "C2–H3": 1.09, "C2–C4": 1.43, "C4–H5": 1.1, "C4–H6": 1.39, "C4–O7": 1.41, "H6–O8": 1.25}, "bader_charge_e": -1.76, "bader_charges_e": {"C1": -0.53, "C2": -0.03, "H3": 0.07, "C4": 0.35, "H5": 0.07, "H6": 0.38, "O7": -1.06, "O8": -1.01}, "work_function_eV": {"clean": 5.21, "with_it": 4.54}, "d_band_centre_of_the_bonded_atoms_when_clean_eV": -1.39, "moment_of_the_cell_μB": {"clean": 106.89, "with_it": 105.45}, "largest_move_of_a_slab_atom_Å": 0.12, "wavenumbers_cm-1": "1553i 145 192 218 306 320 351 354 433 462 477 604 727 756 875 943 1047 1154 1158 1283 1328 1366 3001 3061", "structure_Å": "C1 0.00 0.00 1.23; C2 -0.76 0.13 2.40; H3 -0.82 -0.66 3.16; C4 -1.50 1.34 2.55; H5 -1.63 1.82 3.53; H6 -2.79 0.95 2.20; O7 -1.23 2.24 1.50; O8 -3.71 0.78 1.37; Co(s) -1.30 -0.69 0.00; Co(s) 1.25 -0.63 0.05; Co(s) -0.01 1.55 0.11; Co(s) -2.56 1.59 -0.04; Co(s) -1.29 3.73 0.07; Co(s) -3.73 -0.63 0.10; Co(s) -5.00 1.57 0.12"}}, "run_times": ["a search for a fragment's poses with the learned potential PET-MAD (71 atoms): 495 s on 16 vCPUs (AMD EPYC).", "a search for a step's saddles with the learned potential PET-MAD (72 atoms): 1,938 s on 16 vCPUs (Intel Xeon).", "rev-vdW-DF2 search for a saddle and its ends in our DFT code, with the learned potential PET-MAD choosing the steps, 2 runs (72 atoms): 1,194 to 1,707 s each on 16 vCPUs (Intel Xeon).", "rev-vdW-DF2 relaxation of a slab in our DFT code (64 atoms): 82 s on 16 vCPUs (Intel Xeon).", "rev-vdW-DF2 single point on a slab in our DFT code, with a search for lower electronic states, 3 runs (64 to 72 atoms): 138 to 294 s each on 16 vCPUs (AMD EPYC, Intel Xeon).", "r²SCAN+rVV10 single point on a slab in our DFT code, with a search for lower electronic states, 2 runs (64 to 72 atoms): 228 to 241 s each on 16 vCPUs (AMD EPYC).", "optB88-vdW single point on a slab in our DFT code, with a search for lower electronic states, 2 runs (64 to 72 atoms): 146 to 277 s each on 16 vCPUs (AMD EPYC, Intel Xeon).", "RPBE single point on a slab in our DFT code, with a search for lower electronic states, 2 runs (64 to 72 atoms): 124 to 134 s each on 16 vCPUs (AMD EPYC).", "searches for saddles and their ends with a learned potential, and not DFT (72 atoms): 22 s on one shared H100.", "rev-vdW-DF2 force constants of an adsorbate by finite differences in our DFT code, 2 runs (72 atoms): 1,252 to 1,793 s each on 16 vCPUs (Intel Xeon)."]}